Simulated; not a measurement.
{"formula": "WRh3", "space_group": "P6_3/mmc", "property": "plasma frequency and Fermi velocity", "method": {"name": "r²SCAN", "program": "The DFT code and BoltzTraP2 26.3.1", "known_error": "In our tests on 28 metals, its plasma frequencies missed the measured ones by 13% in the median and were mostly too high, most of all in the magnets Fe and FeSn, at 1.7 and 2.6 times the measured."}, "notes": ["BoltzTraP2 interpolated the bands from 976 irreducible k-points. The sums over the Fermi surface are at 300 K, without spin–orbit coupling. The plasma frequency is Drude's, unscreened. All electrons are taken to have one mean free path λ, which isn't calculated. Correlations that make electrons heavier are left out."], "caution": "The crystal's structure or ground state is in some doubt; see the notes after the results.", "structure": {"cell": {"a": 5.467, "c": 4.34}, "sites": [["W", "2c", "1/3", "2/3", 0.25], ["Rh", "6h", 0.833, 0.666, 0.25]], "relaxed_in": "r²SCAN", "starting_structure": "a measured one from the Crystallography Open Database"}, "values": {"plasma_frequency_eV": 4.53, "rms_fermi_velocity_1e5_m_per_s": 3.8, "resistivity_times_mean_free_path_1e-16_ohm_m2": 10.2, "lowest_plasma_frequency_eV": 4.32, "highest_plasma_frequency_eV": 4.92, "resistivity_times_mean_free_path_along_best_axis_1e-16_ohm_m2": 8.27, "resistivity_times_mean_free_path_along_worst_axis_1e-16_ohm_m2": 11.6}, "ground_state": {"method": "r²SCAN", "program": "dft", "energy_above_hull_meV_per_atom": 0, "magnetic_order": "none"}, "notes_on_the_results": {"notes": ["The plasma frequency is 4.32 eV in the ab plane and 4.92 along c, with a root mean square of 4.53.", "The resistivity times λ is 11.6 × 10⁻¹⁶ Ω m² in the ab plane and 8.27 along c, with a harmonic mean of 10.2.", "The remaining notes are on the crystal's structure and ground state.", "Learned potentials relaxed some other structures of this formula and put them higher, and DFT didn't calculate them, so one may still be lower."]}, "run_times": {"this_property": ["r²SCAN single point with band energies, 2 runs (8 atoms, 441 k-points): 9 s (bands at 72 k-points) and 14 s (bands at 152 k-points) on 4 vCPUs (AMD EPYC).", "r²SCAN single point with band energies, 5 runs (8 atoms, 441 k-points): from 9 s (bands at 320 k-points) to 28 s (bands at 976 k-points) on 16 vCPUs, summing to 79 s.", "BoltzTraP2, band interpolation and Boltzmann transport, 4 runs (8 atoms): from 6 s (8 bands, 72 irreducible k-points) to 15 s (10 bands, 976 irreducible k-points) on 4 vCPUs (AMD EPYC), summing to 36 s.", "Together these used 25 vCPU-minutes."]}}